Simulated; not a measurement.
{"material": "Fm-3m Th(111) on Fm-3m Rh(111)", "family": "joints between two conductors", "design": {"substrate": "Rh", "film": "Th", "fit": 1}, "method": "One abrupt interface between two stoichiometric slabs in vacuum, at 0 K, with the film strained to the substrate. Indices are on the axes of each space group's standard setting. Each crystal was relaxed beforehand in r²SCAN+rVV10 in VASP. The learned potential PET-MAD ranked its faces and endings, and with D3 chose the arrangement, and but for magnetic metals and some other magnets set the film's thinning and inner displacements and each slab's far face, which DFT holds as they are. r²SCAN+rVV10 in our DFT code (PAW, 480 eV, dipole correction) relaxed up to 6 Å on each side of the interface, and the same atoms of each slab alone, for up to three pairs of endings. The values are those of the pair with the highest work of separation less the cost of its two cuts, which is the potential's less what the bare slabs gain in DFT.", "check_against_measurements": {"summary": "The works were compared with published values for 30 pairs. The 6 pairs of solid elements, whose values rest on estimated surface energies, were 0.27 J/m² off (root mean square), but the 24 of a metal on a carbide, nitride or boride, mostly measured as liquid drops and then raised by 28% (the median by which the solid metals' calculated surface energies exceed their liquids' measured surface tensions), were 1.3 J/m² too high on average, and their differences hardly beat predicting none (1.15 against 1.26 J/m²). The work functions of 41 faces, nearly all of elements, were 0.31 eV off, and 0.11 eV too low on average. Works between other compounds, and the distance, are unchecked. About a fifth of the library was added after this comparison: most of its magnets, ordered alloys and semimetals, every crystal of over 24 atoms, and those with Pr, Nd or a noble gas.", "properties": {"work of separation": {"bar": "missed, with an error in a change of 1.18 J/m², against a bar of 0.45 and 1.44 for predicting no change", "least_change_taken_as_resolved": "1.45 J/m²"}, "contact potential": {"bar": "missed, with an error in a change of 0.41 eV, against a bar of 0.30 and 0.82 for predicting no change", "least_change_taken_as_resolved": "0.45 eV"}}}, "warnings": ["Nothing tests how far the two crystals would react in time, or whether this interface could be grown. Other faces, endings or oxygen contents can give very different values."], "substrate": {"formula": "Rh", "space_group": "Fm-3m", "lattice_lengths_A": [3.795, 3.795, 3.795], "face": "(111)", "cells_in_the_ending": 1, "outer_planes_before_relaxing": "Rh, Rh at 2.2 Å", "bare_work_function_eV": 5.22}, "film": {"formula": "Th", "space_group": "Fm-3m", "lattice_lengths_A": [5.022, 5.022, 5.022], "face": "(111)", "cells_in_the_ending": 1, "outer_planes_before_relaxing": "Th, Th at 2.9 Å", "note": "The lattice lengths are the unstrained crystal's, and the bare levels the strained film's.", "bare_work_function_eV": 3.61}, "fit": "4 cells of Th(111) on 7 of Rh(111), with [1-10] along [2-31], in 43.6 Å² and 58 atoms; the film is strained by +0.0% and +0.0% in the plane and +0.6% along its normal", "values": {"work_of_separation_J_per_m2": 4.98, "shortest_distance_across_A": 2.47, "contact_potential_eV": -1.6}, "standard_errors": {}, "definitions": {"work_of_separation_J_per_m2": "The energy to part the interface into two relaxed slabs, with the film still strained.", "shortest_distance_across_A": "The shortest distance between an atom of the substrate and one of the film.", "contact_potential_eV": "The film's work function less the substrate's, on the bare faces that join."}, "search": ["the learned potential PET-MAD, with D3's dispersion, relaxed 32 placings, and has a work of separation of 5.24 J/m² for this one"], "other_endings": [], "bonding": "shortest distance across 2.47 Å (Th–Rh, the film's atom first); contacts within 1.17 times their covalent radii and 0.7 Å of both atoms' shortest: Th–Rh 29.8 per nm² at 2.47–3.25 Å", "structure": {"cell_A": [[-1.342, 6.971, 0.0], [-5.366, -4.647, 0.0], [0.0, 0.0, 35.84]], "symbols": "Rh Rh Rh Rh Rh Rh Rh Rh Rh Rh Rh Rh Rh Rh Rh Rh Rh Rh Rh Rh Rh Rh Rh Rh Rh Rh Rh Rh Rh Rh Rh Rh Rh Rh Rh Rh Rh Rh Rh Rh Rh Rh Th Th Th Th Th Th Th Th Th Th Th Th Th Th Th Th", "substrate_atoms": 42, "positions_from_the_learned_potential_A": [[-2.68, -1.55, 7.07], [-4.02, -0.78, 9.21], [-4.02, -2.32, 11.38], [-2.67, -1.55, 13.56], [-4.03, -0.79, 15.69], [-3.95, -2.31, 18.03], [-4.02, 0.77, 7.07], [-5.37, 1.55, 9.21], [-5.36, 0.0, 11.38], [-4.02, 0.78, 13.56], [-5.37, 1.55, 15.76], [-5.34, -0.06, 18.0], [-1.34, 0.77, 7.07], [-2.68, 1.55, 9.21], [-2.68, 0.0, 11.38], [-1.33, 0.78, 13.56], [-2.69, 1.58, 15.69], [-2.68, 0.02, 17.76], [-2.68, 3.1, 7.07], [-4.02, 3.87, 9.21], [-4.02, 2.33, 11.38], [-2.68, 3.11, 13.56], [-4.01, 3.87, 15.76], [-4.04, 2.28, 18.05], [-5.36, 3.1, 7.07], [-5.37, -3.1, 9.21], [-6.7, 2.33, 11.38], [-5.36, 3.1, 13.59], [-5.35, -3.08, 15.77], [-0.03, 0.04, 18.07], [-5.36, -1.55, 7.07], [-1.34, 3.87, 9.21], [-1.34, 2.33, 11.38], [-5.37, -1.55, 13.56], [-1.34, 3.88, 15.76], [-1.39, 2.34, 18.03], [-1.34, 5.42, 7.07], [-1.34, -0.78, 9.21], [-2.68, 4.65, 11.38], [-1.33, 5.42, 13.56], [-1.31, -0.77, 15.69], [-2.64, 4.7, 18.03], [-5.06, -3.15, 28.77], [-1.03, 3.01, 26.02], [-3.06, 5.34, 23.13], [-3.3, 3.46, 20.27], [-5.73, 0.33, 28.77], [-1.71, 6.5, 26.02], [-2.39, 1.85, 23.11], [-2.61, -0.08, 20.25], [-2.37, -0.83, 28.77], [-3.72, 0.69, 26.02], [-5.75, 3.02, 23.11], [-5.93, 1.11, 20.27], [-3.04, 2.66, 28.77], [-4.39, 4.17, 26.02], [-5.06, -0.47, 23.11], [-5.35, -2.41, 20.25]], "relaxed_positions_A": [[-2.68, -1.55, 7.07], [-4.02, -0.78, 9.21], [-4.02, -2.32, 11.38], [-2.67, -1.55, 13.57], [-4.03, -0.79, 15.7], [-3.97, -2.3, 18.07], [-4.02, 0.77, 7.07], [-5.37, 1.55, 9.21], [-5.36, 0.0, 11.38], [-4.02, 0.78, 13.57], [-5.36, 1.55, 15.77], [-5.34, -0.04, 18.04], [-1.34, 0.77, 7.07], [-2.68, 1.55, 9.21], [-2.68, 0.0, 11.38], [-1.33, 0.78, 13.57], [-2.68, 1.58, 15.71], [-2.67, 0.0, 17.79], [-2.68, 3.1, 7.07], [-4.02, 3.87, 9.21], [-4.02, 2.33, 11.38], [-2.68, 3.11, 13.57], [-4.01, 3.87, 15.76], [-4.02, 2.28, 18.07], [-5.36, 3.1, 7.07], [-5.37, -3.1, 9.21], [-6.7, 2.33, 11.38], [-5.36, 3.1, 13.59], [-5.35, -3.09, 15.77], [-0.03, 0.03, 18.07], [-5.36, -1.55, 7.07], [-1.34, 3.87, 9.21], [-1.34, 2.33, 11.38], [-5.36, -1.55, 13.57], [-1.33, 3.88, 15.75], [-1.37, 2.33, 18.05], [-1.34, 5.42, 7.07], [-1.34, -0.78, 9.21], [-2.68, 4.65, 11.38], [-1.33, 5.43, 13.57], [-1.31, -0.77, 15.7], [-2.64, 4.69, 18.04], [-5.34, -2.29, 28.81], [-1.32, 3.87, 26.06], [-2.66, 5.44, 23.19], [-3.35, 3.51, 20.32], [-6.01, 1.19, 28.81], [-1.99, 7.35, 26.06], [-1.99, 1.95, 23.19], [-2.65, -0.02, 20.26], [-2.66, 0.03, 28.81], [-4.0, 1.55, 26.06], [-5.34, 3.11, 23.21], [-5.98, 1.15, 20.32], [-3.33, 3.52, 28.81], [-4.67, 5.03, 26.06], [-4.66, -0.37, 23.19], [-5.37, -2.36, 20.32]], "largest_force_eV_per_A": 0.075}, "run_times": ["structure search with the learned potential PET-MAD and D3 (58 atoms): 184 s on 16 vCPUs (AMD EPYC).", "r²SCAN+rVV10 relaxation of a slab in our DFT code, 2 runs (42 to 58 atoms): 60 to 1,075 s each on 16 vCPUs (AMD EPYC).", "r²SCAN+rVV10 single point of a slab in our DFT code, 2 runs (42 to 58 atoms): 45 to 171 s each on 16 vCPUs (AMD EPYC).", "r²SCAN+rVV10 relaxation of a slab in our DFT code (16 atoms): 691 s on 16 vCPUs (Intel Xeon).", "r²SCAN+rVV10 single point of a slab in our DFT code (16 atoms): 58 s on 16 vCPUs (AMD EPYC)."]}